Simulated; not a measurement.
{"material": "Imma BaAg₂(011) on P6₃/mmc Ru(0001)", "family": "joints between two conductors", "design": {"substrate": "Ru", "film": "BaAg2", "fit": 1}, "method": "One abrupt interface between two stoichiometric slabs in vacuum, at 0 K, with the film strained to the substrate. Indices are on the axes of each space group's standard setting. Each crystal was relaxed beforehand in r²SCAN+rVV10 in VASP. The learned potential PET-MAD ranked its faces and endings, and with D3 chose the arrangement, and but for magnetic metals and some other magnets set the film's thinning and inner displacements and each slab's far face, which DFT holds as they are. r²SCAN+rVV10 in our DFT code (PAW, 480 eV, dipole correction) relaxed up to 6 Å on each side of the interface, and the same atoms of each slab alone, for up to three pairs of endings. The values are those of the pair with the highest work of separation less the cost of its two cuts, which is the potential's less what the bare slabs gain in DFT.", "check_against_measurements": {"summary": "The works were compared with published values for 30 pairs. The 6 pairs of solid elements, whose values rest on estimated surface energies, were 0.27 J/m² off (root mean square), but the 24 of a metal on a carbide, nitride or boride, mostly measured as liquid drops and then raised by 28% (the median by which the solid metals' calculated surface energies exceed their liquids' measured surface tensions), were 1.3 J/m² too high on average, and their differences hardly beat predicting none (1.15 against 1.26 J/m²). The work functions of 41 faces, nearly all of elements, were 0.31 eV off, and 0.11 eV too low on average. Works between other compounds, and the distance, are unchecked. About a fifth of the library was added after this comparison: most of its magnets, ordered alloys and semimetals, every crystal of over 24 atoms, and those with Pr, Nd or a noble gas.", "properties": {"work of separation": {"bar": "missed, with an error in a change of 1.18 J/m², against a bar of 0.45 and 1.44 for predicting no change", "least_change_taken_as_resolved": "1.45 J/m²"}, "contact potential": {"bar": "missed, with an error in a change of 0.41 eV, against a bar of 0.30 and 0.82 for predicting no change", "least_change_taken_as_resolved": "0.45 eV"}}}, "warnings": ["Nothing tests how far the two crystals would react in time, or whether this interface could be grown. Other faces, endings or oxygen contents can give very different values."], "caution": "Some of these results are doubtful; see the notes after them.", "substrate": {"formula": "Ru", "space_group": "P6_3/mmc", "lattice_lengths_A": [2.699, 2.699, 4.267], "face": "(0001)", "cells_in_the_ending": 1, "outer_planes_before_relaxing": "Ru, Ru at 2.1 Å", "bare_work_function_eV": 5.15}, "film": {"formula": "BaAg2", "space_group": "Imma", "lattice_lengths_A": [4.95, 7.989, 8.359], "face": "(011)", "cells_in_the_ending": 1, "outer_planes_before_relaxing": "BaAg, Ag at 1.1 Å, Ag at 2.3 Å", "on_the_relaxed_bare_face": "each element's outermost atom lies at a depth of 0.0 Å for Ba and 0.4 Å for Ag", "note": "The lattice lengths are the unstrained crystal's, and the bare levels the strained film's.", "bare_work_function_eV": 2.36}, "fit": "3 cells of BaAg₂(011) on 14 of Ru(0001), with [3-11] along [01-10], in 88.3 Å² and 120 atoms; the film is strained by +3.6% and −0.7% in the plane and −1.3% along its normal", "values": {"work_of_separation_J_per_m2": 2.18, "shortest_distance_across_A": 2.69, "contact_potential_eV": -2.79}, "standard_errors": {}, "definitions": {"work_of_separation_J_per_m2": "The energy to part the interface into two relaxed slabs, with the film still strained.", "shortest_distance_across_A": "The shortest distance between an atom of the substrate and one of the film.", "contact_potential_eV": "The film's work function less the substrate's, on the bare faces that join."}, "search": ["the learned potential PET-MAD, with D3's dispersion, relaxed 32 placings, and has a work of separation of 2.21 J/m² for this one", "Ru ends, before relaxing and in one cell of its face, in Ru, Ru at 2.1 Å", "BaAg₂ ends, before relaxing and in one cell of its face, in BaAg, Ag at 1.1 Å, Ag at 2.3 Å"], "other_endings": [], "bonding": "shortest distance across 2.69 Å (Ag–Ru, the film's atom first); contacts within 1.17 times their covalent radii and 0.7 Å of both atoms' shortest: Ag–Ru 20.4 per nm² at 2.69–3.19 Å, Ba–Ru 4.5 per nm² at 2.93–3.28 Å", "structure": {"cell_A": [[-8.097, -4.675, 0.0], [2.699, -9.35, 0.0], [0.0, 0.0, 35.84]], "symbols": "Ru Ru Ru Ru Ru Ru Ru Ru Ru Ru Ru Ru Ru Ru Ru Ru Ru Ru Ru Ru Ru Ru Ru Ru Ru Ru Ru Ru Ru Ru Ru Ru Ru Ru Ru Ru Ru Ru Ru Ru Ru Ru Ru Ru Ru Ru Ru Ru Ru Ru Ru Ru Ru Ru Ru Ru Ru Ru Ru Ru Ru Ru Ru Ru Ru Ru Ru Ru Ru Ru Ru Ru Ru Ru Ru Ru Ru Ru Ru Ru Ru Ru Ru Ru Ba Ag Ag Ag Ag Ba Ba Ag Ag Ag Ag Ba Ba Ag Ag Ag Ag Ba Ba Ag Ag Ag Ag Ba Ba Ag Ag Ag Ag Ba Ba Ag Ag Ag Ag Ba", "substrate_atoms": 84, "positions_from_the_learned_potential_A": [[-4.05, -10.13, 6.82], [-2.7, -10.91, 8.87], [-4.05, -10.13, 11.03], [-2.7, -10.91, 13.14], [-4.06, -10.13, 15.28], [-2.69, -10.91, 17.28], [-5.4, -7.79, 6.82], [-4.05, -8.57, 8.87], [-5.4, -7.79, 11.03], [-4.05, -8.57, 13.14], [-5.4, -7.79, 15.29], [-4.02, -8.59, 17.34], [-6.75, -5.46, 6.82], [-5.4, -6.23, 8.87], [-6.75, -5.46, 11.03], [-5.4, -6.23, 13.14], [-6.74, -5.44, 15.28], [-5.4, -6.22, 17.37], [-2.7, -7.79, 6.82], [-1.35, -8.57, 8.87], [-2.7, -7.79, 11.03], [-1.35, -8.57, 13.14], [-2.69, -7.8, 15.28], [-1.35, -8.58, 17.37], [-4.05, -5.46, 6.82], [-2.7, -6.23, 8.87], [-4.05, -5.46, 11.03], [-2.7, -6.23, 13.14], [-4.05, -5.45, 15.28], [-2.73, -6.24, 17.33], [-5.4, -3.12, 6.82], [-4.05, -3.9, 8.87], [-5.4, -3.12, 11.03], [-4.05, -3.9, 13.14], [-5.41, -3.14, 15.28], [-4.06, -3.9, 17.36], [0.0, -7.79, 6.82], [1.35, -8.57, 8.87], [-0.0, -7.79, 11.03], [1.35, -8.57, 13.14], [-0.0, -7.79, 15.3], [1.32, -8.6, 17.37], [-1.35, -5.46, 6.82], [0.0, -6.23, 8.87], [-1.35, -5.46, 11.03], [0.0, -6.23, 13.14], [-1.34, -5.46, 15.31], [0.03, -6.22, 17.37], [-2.7, -3.12, 6.82], [-1.35, -3.9, 8.87], [-2.7, -3.12, 11.03], [-1.35, -3.9, 13.14], [-2.7, -3.12, 15.3], [-1.34, -3.89, 17.38], [-1.35, -10.13, 6.82], [0.0, -10.91, 8.87], [-1.35, -10.13, 11.03], [-2.7, -1.56, 13.14], [-1.34, -10.12, 15.27], [0.0, -10.89, 17.37], [1.35, -5.46, 6.82], [-5.4, -10.91, 8.87], [1.35, -5.46, 11.03], [-5.4, -10.91, 13.14], [1.35, -5.45, 15.3], [-5.4, -10.91, 17.38], [0.0, -3.12, 6.82], [-6.75, -8.57, 8.87], [-0.0, -3.12, 11.03], [-6.75, -8.57, 13.14], [0.0, -3.14, 15.28], [-6.75, -8.55, 17.37], [-1.35, -0.78, 6.82], [0.0, -1.56, 8.87], [-1.35, -0.78, 11.03], [0.0, -1.56, 13.14], [1.34, -10.12, 15.27], [-0.0, -1.56, 17.28], [-5.4, -12.47, 6.82], [-4.05, -13.25, 8.87], [-5.4, -12.47, 11.03], [-4.06, -13.24, 13.14], [-5.4, -12.47, 15.32], [-6.74, -3.9, 17.41], [0.33, -9.87, 29.02], [-2.91, -8.44, 28.61], [-1.0, -6.52, 27.98], [1.36, -7.57, 26.72], [-1.26, -0.95, 25.74], [-1.77, -8.89, 25.62], [1.56, -7.61, 23.03], [-1.58, -6.26, 23.43], [-1.46, -8.96, 22.28], [-0.03, -9.45, 19.85], [-5.79, -12.52, 19.75], [-1.62, -6.31, 20.13], [-5.97, -9.87, 29.02], [-1.11, -3.77, 28.61], [-7.29, -6.52, 27.98], [-4.94, -7.57, 26.72], [-4.86, -10.3, 25.74], [0.02, -4.22, 25.62], [-4.74, -7.61, 23.08], [0.22, -1.6, 23.42], [0.28, -4.36, 22.25], [-6.56, -9.83, 19.84], [-4.83, -7.66, 19.73], [0.22, -1.79, 20.15], [-4.17, -5.19, 29.02], [-4.71, -13.12, 28.61], [-2.8, -11.19, 27.98], [-3.14, -2.89, 26.72], [-3.06, -5.62, 25.74], [-6.27, -4.22, 25.62], [-2.95, -2.96, 23.07], [-3.37, -10.92, 23.41], [-6.19, -4.23, 22.18], [-4.88, -4.87, 19.84], [-2.8, -3.02, 19.71], [-3.13, -10.78, 20.13]], "relaxed_positions_A": [[-4.05, -10.13, 6.82], [-2.7, -10.91, 8.87], [-4.05, -10.13, 11.03], [-2.69, -10.91, 13.18], [-4.06, -10.13, 15.29], [-2.67, -10.9, 17.29], [-5.4, -7.79, 6.82], [-4.05, -8.57, 8.87], [-5.4, -7.79, 11.03], [-4.04, -8.56, 13.17], [-5.4, -7.79, 15.3], [-4.01, -8.6, 17.34], [-6.75, -5.46, 6.82], [-5.4, -6.23, 8.87], [-6.75, -5.46, 11.03], [-5.4, -6.23, 13.17], [-6.73, -5.44, 15.3], [-5.39, -6.21, 17.37], [-2.7, -7.79, 6.82], [-1.35, -8.57, 8.87], [-2.7, -7.79, 11.03], [-1.35, -8.56, 13.17], [-2.69, -7.81, 15.29], [-1.35, -8.57, 17.38], [-4.05, -5.46, 6.82], [-2.7, -6.23, 8.87], [-4.05, -5.46, 11.03], [-2.69, -6.23, 13.18], [-4.05, -5.45, 15.28], [-2.73, -6.24, 17.32], [-5.4, -3.12, 6.82], [-4.05, -3.9, 8.87], [-5.4, -3.12, 11.03], [-4.04, -3.89, 13.18], [-5.4, -3.14, 15.29], [-4.06, -3.91, 17.36], [0.0, -7.79, 6.82], [1.35, -8.57, 8.87], [-0.0, -7.79, 11.03], [1.36, -8.56, 13.18], [-0.01, -7.8, 15.3], [1.32, -8.61, 17.35], [-1.35, -5.46, 6.82], [0.0, -6.23, 8.87], [-1.35, -5.46, 11.03], [0.01, -6.23, 13.18], [-1.34, -5.45, 15.32], [0.04, -6.22, 17.37], [-2.7, -3.12, 6.82], [-1.35, -3.9, 8.87], [-2.7, -3.12, 11.03], [-1.35, -3.89, 13.17], [-2.69, -3.12, 15.31], [-1.33, -3.89, 17.38], [-1.35, -10.13, 6.82], [0.0, -10.91, 8.87], [-1.35, -10.13, 11.03], [-2.7, -1.56, 13.17], [-1.34, -10.11, 15.28], [0.01, -10.89, 17.36], [1.35, -5.46, 6.82], [-5.4, -10.91, 8.87], [1.35, -5.46, 11.03], [-5.4, -10.91, 13.18], [1.35, -5.45, 15.3], [-5.4, -10.9, 17.37], [0.0, -3.12, 6.82], [-6.75, -8.57, 8.87], [-0.0, -3.12, 11.03], [-6.74, -8.57, 13.18], [0.0, -3.14, 15.29], [-6.74, -8.55, 17.37], [-1.35, -0.78, 6.82], [0.0, -1.56, 8.87], [-1.35, -0.78, 11.03], [0.01, -1.56, 13.18], [1.34, -10.13, 15.27], [-0.01, -1.55, 17.29], [-5.4, -12.47, 6.82], [-4.05, -13.25, 8.87], [-5.4, -12.47, 11.03], [-4.05, -13.24, 13.17], [-5.38, -12.47, 15.32], [-6.74, -3.9, 17.41], [0.37, -9.86, 29.1], [-2.88, -8.43, 28.69], [-0.96, -6.5, 28.06], [1.4, -7.56, 26.79], [-1.22, -0.94, 25.82], [-1.74, -8.88, 25.7], [1.59, -7.59, 23.08], [-1.55, -6.26, 23.51], [-1.42, -8.98, 22.36], [-0.05, -9.43, 19.85], [-5.82, -12.5, 19.74], [-1.63, -6.28, 20.2], [-5.93, -9.86, 29.1], [-1.08, -3.76, 28.69], [-7.26, -6.5, 28.06], [-4.9, -7.56, 26.79], [-4.82, -10.29, 25.82], [0.06, -4.21, 25.7], [-4.72, -7.59, 23.13], [0.23, -1.59, 23.49], [0.31, -4.37, 22.33], [-6.57, -9.83, 19.84], [-4.83, -7.64, 19.72], [0.21, -1.79, 20.2], [-4.13, -5.18, 29.1], [-4.68, -13.11, 28.69], [-2.76, -11.18, 28.06], [-3.1, -2.88, 26.79], [-3.02, -5.61, 25.82], [-6.23, -4.21, 25.7], [-2.94, -2.97, 23.11], [-3.35, -10.91, 23.49], [-6.17, -4.23, 22.24], [-4.91, -4.85, 19.85], [-2.86, -2.98, 19.7], [-3.16, -10.75, 20.19]], "largest_force_eV_per_A": 0.023}, "notes_on_the_results": {"warnings": ["The joined cell has rearranged, moving an atom of Ag in BaAg₂ by 1.8 Å, and another search could end elsewhere."]}, "run_times": ["structure search with the learned potential PET-MAD and D3 (120 atoms): 195 s on 16 vCPUs (AMD EPYC).", "r²SCAN+rVV10 relaxation of a slab in our DFT code, 2 runs (84 to 120 atoms): 54 to 222 s each on 16 vCPUs (AMD EPYC).", "r²SCAN+rVV10 single point of a slab in our DFT code, 2 runs (84 to 120 atoms): 34 to 379 s each on 16 vCPUs (AMD EPYC).", "r²SCAN+rVV10 relaxation of a slab in our DFT code (36 atoms): 122 s on 16 vCPUs (Intel Xeon).", "r²SCAN+rVV10 single point of a slab in our DFT code (36 atoms): 156 s on 16 vCPUs (AMD EPYC)."]}